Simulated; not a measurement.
{"formula": "CaMn2O4", "space_group": "Pbcm", "property": "relaxed structure and ground state", "method": {"name": "BEEF-vdW", "program": "VASP 6.6.1", "in_general": "The crystal is relaxed with density functional theory in VASP, a plane-wave PAW code, using BEEF-vdW, a nonlocal van der Waals functional that was trained on molecules, solids and surfaces, with spin. DFT starts from a learned potential's guess (PET-MAD or PET-OMat) where that lies near the starting structure, and from the starting structure too where the guess goes far. A few collinear magnetic orders are tried wherever a moment survives, and the relaxation keeps the starting symmetry unless such an order lowers it. All this is at 0 K, for perfectly ordered crystals, without zero-point energy, spin–orbit coupling or a Hubbard U. VASP gives the energies, forces and stresses, and our own optimiser moves the atoms and the cell, with the stress corrected for the finite cutoff."}, "values": {"volume_Å3_per_atom": 11.5, "density_g_per_cm3": 4.41, "formation_energy_eV_per_atom": -2.207, "band_gap_eV": 1.88, "least_direct_gap_eV": 1.88, "magnetic_order": "antiferromagnetic", "net_spin_moment_μB_per_formula_unit": 0.0, "largest_atomic_spin_moment_μB": 3.12}, "structure": {"cell": {"a": 3.252, "b": 10.146, "c": 9.757}, "sites": [["Ca", "4d", 0.1581, 0.1491, 0.25], ["Mn", "8e", 0.3198, 0.6139, 0.568], ["O", "4c", 0.0565, 0.25, 0], ["O", "4d", 0.3286, 0.8163, 0.25], ["O", "8e", 0.3219, 0.5312, 0.1081]], "relaxed_in": "BEEF-vdW", "starting_structure": "a measured one from the Crystallography Open Database", "before_relaxation": {"space_group": "Pbcm", "cell": {"a": 3.149, "b": 9.98, "c": 9.66}, "sites": [["Ca", "4d", 0.185, 0.15, 0.25], ["Mn", "8e", 0.292, 0.613, 0.567], ["O", "4c", 0.099, 0.25, 0], ["O", "4d", 0.31, 0.814, 0.25], ["O", "8e", 0.295, 0.5263, 0.1085]]}}, "measured": ["Measured at 280 K: a = 3.149 Å, b = 9.980 Å and c = 9.660 Å (Zouari et al., Journal of Alloys and Compounds, 2003; COD 9012372). The relaxed volume is 6.0% larger. In the measured cell, the relaxed fractional coordinates put every atom within 0.14 Å of its measured place."], "notes_on_the_results": {"notes": ["Relaxed CaMn₂O₄: space group Pbcm, 28 atoms in the primitive cell, 11.50 Å³ per atom, 4.41 g/cm³", "Neighbours: Ca has 8 O at 2.32 to 2.67 Å. Mn has 6 O (4 at 1.91 to 1.96 and 2 at 2.54 to 2.58 Å). O1 has 4 Mn (2 at 1.96 and 2 at 2.54 Å, the nearest two 103° apart) and 2 Ca at 2.67 Å. O2 has 2 Mn at 1.91 Å (137° apart) and 2 Ca at 2.32 and 2.38 Å. O3 has 3 Mn (1 at 1.91, 1 at 1.92 and 1 at 2.58 Å, the nearest two 99° apart) and 2 Ca at 2.41 and 2.49 Å. The shortest Mn–Mn distance is 2.91 Å, Ca–Mn 3.25 Å and Ca–Ca 3.25 Å.", "Formation energy: −2.207 eV per atom, from fcc Ca (space group Fm-3m), α-Mn (space group I-43m, taken as ferrimagnetic, unlike the real metal) and O₂ molecules.", "Magnetism: antiferromagnetic, with no net moment. Spins are opposed in all of the Mn–Mn pairs at 2.91 Å and in all at 3.06 Å. The pairs that O bridges at over 140° are Mn–O–Mn at 4.47 Å (166°), all parallel. The moments within atomic spheres, whose radii are about 0.4 of each atom's shortest bond and so grow with it, are Mn ±3.12 μB.", "This is the lowest state found from 27 collinear starts. On the structure relaxed from parallel spins, rougher runs with fewer k-points give the states these energies in meV per Mn, by the share of Mn–Mn pairs that are opposed: this order (all at 2.92 Å, all at 3.14 Å, all at 3.24 Å and all at 3.54 Å), −75; all at 2.92 Å, all at 3.14 Å, all at 3.24 Å and none at 3.54 Å, −59; all at 2.92 Å, none at 3.14 Å, none at 3.24 Å and all at 3.54 Å, −58; all at 2.92 Å, none at 3.14 Å, all at 3.24 Å and all at 3.54 Å, −51; parallel, 0. With each relaxed and with the full k-points, this state lies 84 meV per Mn below parallel spins. The list leaves out further states, from −50 up.", "Band gap (BEEF-vdW): 1.88 eV, direct. That is in the zone of the magnetic cell, which is twice as large as the crystal's primitive cell and folds its bands."]}, "run_times": {"this_calculation": ["The learned potential PET-OMat, first guess at the structure, which DFT may not use (28 atoms): 10 s on 4 vCPUs (AMD EPYC).", "VASP, BEEF-vdW single point, 31 runs (spin-polarised): from 89 s to 39 min (both of those: 28 atoms, 12 k-points, light settings) on 32 vCPUs, summing to 3.4 h.", "The learned potential PET-OMat, finite-difference Hessian to precondition DFT's relaxation, 2 runs: 12 s (28 atoms) and 20 s (56 atoms) on 4 vCPUs (Intel Xeon).", "VASP, BEEF-vdW relaxation, 2 runs (spin-polarised, 4 steps): 22 min (28 atoms, 32 k-points) and 49 min (56 atoms, 12 k-points) on 32 vCPUs (AMD EPYC).", "VASP, BEEF-vdW single point with band energies (56 atoms, 45 k-points, bands at 58 k-points, spin-polarised): 2.8 h on 32 vCPUs (AMD EPYC).", "Together these used 234 vCPU-hours."]}}